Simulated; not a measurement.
{"material": "amorphous Ge₂₆Sb₁₇Se₅₇", "nominal_atomic_percent": {"Ge": 26.0, "Sb": 17.0, "Se": 57.0}, "how_its_cells_were_made": "A learned potential (a NEP) cooled 6 melts of about 100 atoms (starting temperature 1200 K) at 0.7 K/ps, under 0.3 GPa, and another, PET-MAD, annealed them. VASP, in r²SCAN+rVV10 without spin, then relaxed each glass's atoms and volume at 0 K. The melts were cooled under a load, which was chosen to bring six trial glasses near their measured densities. So fast a quench leaves more disorder than a real glass has, and the composition may really crystallise or unmix.", "cells": 6, "density": {"method": "The volume that VASP's r²SCAN+rVV10 gave after the learned potential's quench.", "known_error": "It was about 4% under the measured density in 32 chalcogenide glasses and films.", "g_per_cm3": 4.81}, "thermal_conductivity": {"method": "Calculated by the harmonic theory of Allen and Feldman, in r²SCAN+rVV10 without spin, by our plane-wave PAW DFT code. That relaxed each cell's atoms again at its volume, to 0.003 eV/Å, and found its force constants by perturbation theory, at 300 eV and Γ. They were interpolated to 4×4×4 wavevectors, with the long-ranged forces of the Born charges. A mode's diffusivity sums its couplings to the others by the heat flux, and we gave that sum's delta function a Gaussian's standard deviation of 0.36 to 0.4 meV, which is four spacings of the lower half of the modes. The modes have Bose–Einstein statistics, and the structure is frozen at every temperature. Anharmonicity, the long free paths of sound waves, any electrons' heat and a film's interfaces are left out.", "known_error": "It usually reads low, and it failed its check on changes. For about 35 chalcogenide glasses and films at room temperature, it gave a median of about 0.75 of the measured value, and 0.6 to 1.15 for eight in ten. Most bulk selenides read about 0.7, as did Ge₂Sb₂Te₅, the best-measured film, while one laboratory's films and two Te-rich glasses mostly read high. It followed the changes among bulk Ge–Ga–Se glasses, but among like tellurides it did worse than assuming none. Other temperatures are unchecked, and many such glasses soften or crystallise below 600 K.", "numerical_tests": "In tests on about ten chalcogenide cells, another k-point moved the value at 300 K by up to 4%, and the recommended 500 eV by about 1% at most. Leaving out the Born charges' forces lowered it by 2 to 6%. VASP's force constants, with our own sum, gave 7% more in one cell. Twice the atoms moved GeSe₂'s by −1 ± 3%.", "at_300_k_w_per_m_k": 0.16, "its_standard_error_over_the_cells": 0.003, "by_cell_at_300_k_w_per_m_k": {"1": 0.161, "2": 0.163, "3": 0.156, "4": 0.154, "5": 0.155, "6": 0.173}, "thermal_diffusivity_at_300_k_mm2_per_s": 0.118, "by_temperature_w_per_m_k": {"100 K": 0.144, "150 K": 0.153, "200 K": 0.157, "250 K": 0.159, "300 K": 0.16, "400 K": 0.162, "500 K": 0.162, "600 K": 0.162}}, "minimum_thermal_conductivity": {"method": "Cahill and Pohl's formula, for comparison, with the speeds of sound from Voigt's averages of VASP's r²SCAN+rVV10 elastic constants. For those a learned potential proposed how the ions follow a strain.", "known_error": "It reads high. For about 35 chalcogenides, the value at 300 K was a median 1.3 times the measured one, and 1.1 to 2.1 for eight in ten. Such cells' Young's moduli average about 14% under the measured ones, so the speeds are probably a little low.", "longitudinal_and_transverse_speeds_km_per_s": [2.41, 1.32], "at_300_k_w_per_m_k": 0.29, "at_high_temperature_w_per_m_k": 0.3}, "thermodynamics": {"method": "Our harmonic sums over the same r²SCAN+rVV10 modes of our DFT code, at constant volume.", "known_error": "They weren't checked against measurements. They leave out anharmonicity, expansion, the glass transition and the configurational entropy.", "heat_capacity_j_per_g_k": {"100 K": 0.213, "150 K": 0.25, "200 K": 0.267, "250 K": 0.276, "300 K": 0.282, "400 K": 0.287, "500 K": 0.29, "600 K": 0.291}, "vibrational_entropy_at_300_k_j_per_k_and_mole_of_atoms": 42.1, "zero_point_energy_mev_per_atom": 25.0}, "vibrations": {"method": "Our sums over the same harmonic r²SCAN+rVV10 modes and Allen–Feldman diffusivities of our DFT code, with the cells pooled. A participation ratio is 1 where all atoms share a mode's energy equally.", "known_error": "They weren't checked against measurements. In four cells of various glasses, VASP's wavenumbers agreed within about 5 cm⁻¹ (root mean square). So small a cell describes the lowest band poorly, and overstates a localised mode's participation ratio.", "columns": ["per cent of the modes", "their mean diffusivity in mm²/s", "per cent of the conductivity at 300 K", "their mean participation ratio at Γ", "per cent of the infrared intensity at Γ, by the Born charges of every cell"], "by_wavenumber_per_cm": {"0 to 20": [2.2, 0.504, 9.9, 0.37, 0.3], "20 to 40": [8.3, 0.295, 21.5, 0.45, 1.7], "40 to 60": [10.8, 0.216, 20.6, 0.47, 3.3], "60 to 80": [12.0, 0.162, 17.0, 0.46, 4.8], "80 to 100": [10.7, 0.12, 11.2, 0.44, 6.1], "100 to 120": [8.2, 0.085, 6.0, 0.36, 5.7], "120 to 140": [5.1, 0.051, 2.2, 0.23, 4.6], "140 to 160": [3.8, 0.037, 1.2, 0.13, 8.3], "160 to 180": [5.7, 0.043, 2.0, 0.16, 12.8], "180 to 200": [8.4, 0.049, 3.4, 0.22, 15.2], "200 to 220": [8.2, 0.041, 2.8, 0.21, 9.0], "220 to 240": [4.0, 0.019, 0.6, 0.09, 5.3], "240 to 260": [3.1, 0.019, 0.5, 0.08, 5.9], "260 to 280": [4.4, 0.021, 0.7, 0.08, 8.9], "280 to 300": [3.5, 0.013, 0.3, 0.06, 5.4], "300 to 320": [1.6, 0.009, 0.1, 0.05, 2.6], "320 to 340": [0.1, 0.0, 0.0, 0.03, 0.1]}}, "dielectric_response": {"method": "Perturbation theory in r²SCAN+rVV10 by our DFT code, on one shifted k-point, with the ions' part from the harmonic modes at Γ. One soft mode can dominate that part in a cell, so these are medians over every cell.", "known_error": "These weren't checked against measurements, and defect levels in a quenched cell's gap can inflate them. In 99 chalcogenide cells the electronic constant was a median 6% above that of a method in VASP, and the static one 9%. In cells 1, 2, 3, 4 and 6, the program warned that the k-points may be too few for this response.", "electronic_dielectric_constant": 9.75, "static_dielectric_constant": 20.0, "mean_born_charges_e": {"Ge": 2.29, "Sb": 2.56, "Se": -1.8}}, "run_times": ["r²SCAN+rVV10 relaxation, perturbation theory with a field and Allen–Feldman sums in our DFT code, 6 runs (96 to 104 atoms): 823 to 1,750 s each on 16 vCPUs (AMD EPYC, Intel Xeon)."]}